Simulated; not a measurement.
{"formula": "Ag3AsS4", "space_group": "P-43n", "property": "Seebeck coefficient against doping and temperature", "of": {"carriers": "electrons"}, "method": {"name": "Boltzmann equation at a constant relaxation time, on r²SCAN's bands with spin–orbit coupling", "program": "The DFT code and BoltzTraP2 26.3.1", "known_error": "In our tests on 18 doped crystals with gaps under 1 eV in r²SCAN, it missed 76 measured coefficients by 24 μV/K in the median, and nine in ten by under 100."}, "notes": ["BoltzTraP2 interpolated the bands from 105 k-points that symmetry leaves distinct, and misses further points near the edges by about 2 meV.", "Each mass is that of one parabolic band with as many electrons and the same conductivity or Seebeck coefficient. Those are of the electrons alone, and count the undoped crystal's own among them.", "While one sign of carrier conducts, the coefficient depends on how the relaxation time changes with energy, and not on its length. The second set of values has scattering in proportion to the density of states, which in doped crystals missed measurements by more, nearly always falling short, and sometimes had the wrong sign.", "Doping only moves the Fermi level in the static crystal's bands, which is crude at 10²¹ per cm³. Phonon drag and polarons are left out, and whether the crystal can be so doped or so heated isn't calculated.", "The remaining notes are on the crystal's structure and ground state.", "r²SCAN puts Cu's and Ag's filled d levels too high, so such a compound's gap is typically 0.6 to 1.1 eV too narrow, and can close."], "caution": "Some of these results are doubtful; see the notes after them.", "values": {"net_doping_per_cm3": [1e+18, 1e+19, 1e+20, 1e+21], "seebeck_coefficient_microvolt_per_K": {"300 K": [-305, -130, -36, null], "600 K": [-396, -211, -85, null], "900 K": [-283, -276, -145, -104]}, "seebeck_coefficient_with_scattering_by_density_of_states_microvolt_per_K": {"300 K": [-254, -89, -8, null], "600 K": [-340, -155, -15, null], "900 K": [-330, -204, -44, 78]}, "conductivity_over_relaxation_time_1e18_per_ohm_m_s": {"300 K": [0.12, 1.1, 8.7, null], "600 K": [0.11, 1.0, 7.9, null], "900 K": [0.21, 0.88, 6.4, 28]}, "undoped_seebeck_coefficient_microvolt_per_K": {"600 K": -334, "900 K": -220}, "undoped_seebeck_coefficient_with_scattering_by_density_of_states_microvolt_per_K": {"600 K": -546, "900 K": -354}, "undoped_conductivity_over_relaxation_time_1e18_per_ohm_m_s": {"600 K": 0.011, "900 K": 0.17}, "undoped_carriers_of_each_sign_per_cm3": {"600 K": 8.6e+16, "900 K": 1.6e+18}, "fermi_level_above_the_conduction_band_bottom_eV": {"300 K": [-0.02, 0.06, 0.29, null], "600 K": [-0.11, 0.03, 0.26, null], "900 K": [-0.17, -0.04, 0.2, 0.48]}, "conductivity_mass_in_electron_masses": {"300 K": [0.24, 0.25, 0.32, null], "600 K": [0.27, 0.27, 0.36, null], "900 K": [0.32, 0.33, 0.44, 1.0]}, "seebeck_mass_in_electron_masses": {"300 K": [0.23, 0.23, 0.26, null], "600 K": [0.24, 0.24, 0.32, null], "900 K": [0.29, 0.3, 0.42, 1.3]}, "highest_power_factor_over_relaxation_time_1e10_W_per_m_K2_s": {"300 K": 6.5, "600 K": 21, "900 K": 30}, "doping_at_that_power_factor_per_cm3": {"300 K": 7e+20, "600 K": 9e+20, "900 K": 1e+21}, "seebeck_coefficient_at_that_power_factor_microvolt_per_K": {"300 K": -51, "600 K": -86, "900 K": -104}, "with_a_coefficient_of_at_least_100_microvolt_per_K": {"highest_power_factor_over_relaxation_time_1e10_W_per_m_K2_s": {"300 K": 1.9, "600 K": 5.4}, "doping_at_that_power_factor_per_cm3": {"300 K": 9e+18, "600 K": 6e+19}, "seebeck_coefficient_at_that_power_factor_microvolt_per_K": {"300 K": -135, "600 K": -100}}, "gap_of_these_bands_eV": 0.69}, "structure": {"cell": {"a": 7.022}, "sites": [["Ag", "6c", 0.25, 0.5, 0], ["As", "2a", 0, 0, 0], ["S", "8e", 0.18, 0.18, 0.18]], "relaxed_in": "r²SCAN", "starting_structure": "a calculated one from the Open Quantum Materials Database"}, "ground_state": {"method": "r²SCAN", "program": "dft", "energy_above_hull_meV_per_atom": 34, "magnetic_order": "none"}, "notes_on_the_results": {"notes": ["The undoped crystal's own electrons and holes change the coefficient by 10 μV/K or more up to 10¹⁸ per cm³ at 900 K, and the second set's often at heavier doping and lower temperature too. Those values hang on the gap, and on giving electrons and holes the same relaxation time. r²SCAN usually makes a gap too narrow. HSE06 gives these bands a gap of 1.38 eV.", "The bands have a gap of 0.69 eV, against a gap of 0.70 eV without spin–orbit coupling.", "Within 0.3 eV of their bottom, the conduction bands have minima at Γ (one valley).", "The undoped values hang on the gap, and the coefficient above all on the assumption that electrons and holes have the same relaxation time. At 600 K they hold only for a perfect crystal, since a real one's defects can outnumber so few carriers. At 300 K the gap is too wide for the sums to give them.", "A null Seebeck coefficient at one doping is where the Fermi level would lie over 0.5 eV beyond the gap, which wasn't calculated.", "The highest power factor is sought among the dopings of 10¹⁷ to 10²¹ per cm³ that give the coefficient the carriers' own sign, and leave the Fermi level within 0.5 eV of the gap. At 300, 600 and 900 K it is still rising at one of those limits. At 300 and 600 K its coefficient is under 100 μV/K in size, so the carriers' own conduction of heat would leave a poor thermoelectric.", "The remaining notes are on the crystal's structure and ground state.", "The crystal lies 34 meV per atom above another structure of this formula, a measured one (COD 1509825) in space group Pmn2_1."]}, "run_times": {"this_property": ["r²SCAN+SOC single point with band energies, 3 runs (16 atoms, 54 k-points): from 38 s (bands at 10 k-points) to 1.9 min (bands at 64 k-points) on 16 vCPUs (Intel Xeon), summing to 3.6 min.", "BoltzTraP2, band interpolation and Boltzmann transport (16 atoms, 14 bands, 105 irreducible k-points): 4 s on 4 vCPUs (Intel Xeon).", "BoltzTraP2, band interpolation and search for valleys (16 atoms, 14 bands, 105 irreducible k-points): 2 s on 4 vCPUs (Intel Xeon).", "Together these used 59 vCPU-minutes."]}}